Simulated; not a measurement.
{"formula": "CaY3Ag2", "space_group": "Pmc2_1", "property": "Bader charges", "method": {"name": "r²SCAN, with Bader's analysis of the density", "program": "our DFT code", "known_error": "In our tests on over 100 crystals, our DFT code's and VASP's mean charges of an element differed by 0.01 e in the median, and by about 0.3 e at most, in perchlorates, where our DFT code's match a calculation with all the electrons."}, "notes": ["Sites are numbered by element in the order of the structure's list, and are given only where an element's atoms differ by 0.05 e or more.", "A Bader charge is not an oxidation state: in a salt it's usually smaller, and in an alloy it also counts how the atoms share the space.", "Our own script averages the atoms' charges, and gives any maximum of the density on a bond between two like atoms of a non-metal or metalloid to those atoms.", "Electrons between the atoms, as in an electride, count as an atom's unless the density has a maximum there."], "values": {"mean_charges_e": {"Ca": 1.28, "Y": 1.29, "Ag": -2.58}, "charges_of_unlike_sites_e": {"Y1": 1.27, "Y2": 1.28, "Y3": 1.33, "Ag1": -2.65, "Ag2": -2.51}, "mean_basin_volumes_Å3": {"Ca": 16.4, "Y": 21.2, "Ag": 43.6}}, "structure": {"cell": {"a": 5.047, "b": 9.074, "c": 7.298}, "sites": [["Ca", "2a", 0, 0.0717, 0], ["Y", "2a", 0, 0.3324, 0.372], ["Y", "2b", 0.5, 0.1778, 0.6679], ["Y", "2b", 0.5, 0.4313, 0.0418], ["Ag", "2a", 0, 0.3563, 0.7728], ["Ag", "2b", 0.5, 0.1498, 0.2683]], "relaxed_in": "r²SCAN", "starting_structure": "a calculated one from the Alexandria database"}, "ground_state": {"method": "r²SCAN", "program": "our DFT code", "energy_above_hull_meV_per_atom": 25, "magnetic_order": "none"}, "run_times": {"this_property": ["Our DFT code, r²SCAN single point with Bader charges (12 atoms, 280 k-points): 24 s on 16 vCPUs (AMD EPYC)."]}}